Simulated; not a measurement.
{"formula": "PdIn5S8", "space_group": "F-43m", "property": "band gap", "method": {"name": "HSE06, without phonons or spin–orbit coupling", "program": "dft", "known_error": "In our tests HSE06 left no gap in two magnets that are measured to have one of about 1 eV or more."}, "notes": ["The calculation keeps the crystal's symmetry, so it could miss a gap that needs orbitals or charges to order, or atoms to pair.", "Spin–orbit coupling, which is left out, can open a gap in a partly filled 4d or 5d shell.", "The remaining notes are on the crystal's structure and ground state.", "r²SCAN can give a metal moments that are too large, or that the real one lacks, and can choose the wrong order."], "values": {"band_gap_eV": 0.0, "sizes_of_the_largest_moments_within_atomic_spheres_μB": {"Pd": 0.52}}, "structure": {"cell": {"a": 10.802}, "sites": [["Pd", "4a", 0, 0, 0], ["In", "4c", 0.25, 0.25, 0.25], ["In", "16e", 0.6308, 0.6308, 0.6308], ["S", "16e", 0.3839, 0.3839, 0.3839], ["S", "16e", 0.8712, 0.8712, 0.8712]], "relaxed_in": "r²SCAN", "starting_structure": "a calculated one from the Alexandria database"}, "ground_state": {"method": "r²SCAN", "program": "dft", "energy_above_hull_meV_per_atom": 57, "band_gap_eV": 0.0, "magnetic_order": "ferromagnetic"}, "notes_on_the_results": {"notes": ["It isn't counted as a half-metal in HSE06: the majority spin has a gap of 0.55 eV, but the Fermi level lies at or beyond its upper edge."]}, "run_times": {"this_property": ["HSE06 single point with band energies (14 atoms, 4×4×4 k-mesh, bands at 3 k-points, spin-polarised): 2.7 min on 16 vCPUs (AMD EPYC).", "HSE06 single point with band energies (14 atoms, 4×4×4 k-mesh, bands at 3 k-points, spin-polarised): 1.9 min on 32 vCPUs (AMD EPYC).", "PBEsol+U single point, 4 runs (14 atoms, 2×2×2 k-mesh, spin-polarised): 6 to 10 s each on 4 vCPUs (AMD EPYC), summing to 31 s.", "PBEsol+U search for the lowest filling of the orbitals (14 atoms, 2×2×2 k-mesh, spin-polarised, light settings): 6 s on 4 vCPUs (AMD EPYC).", "Together these used 1.8 vCPU-hours."]}}